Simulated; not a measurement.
{"conductor": "ScAl (CsCl type)", "grain_boundary": "asymmetric 48.9° boundary (1 -4 0)/(-10 -2 7) (Σ51)", "series": ["Asymmetric high-angle grain boundaries in ScAl (CsCl type)", "The asymmetric 48.9° boundary (1 -4 0)/(-10 -2 7) (Σ51) in cubic conductors"], "method_of_the_energies": "Plane-wave PAW DFT in our DFT code, at 0 K, without vibrations or spin–orbit coupling. The periodic cell has 234 atoms, and two boundaries about 16 Å apart, which an inversion makes alike. r²SCAN relaxed its atoms (to 0.015 eV/Å, on a coarser mesh, and without the program's test for saddles) and its third vector. The energies are single points on a mesh of 16 k-points in the whole zone, in a single layer along the normal, with a Gaussian smearing of 0.15 eV extrapolated to none, and with the search for lower electronic states on. Those in PBEsol and RPBE are on r²SCAN's structures, scaled evenly to each method's own bulk volume. The plane waves fade out smoothly around 450 eV in r²SCAN, 450 eV in PBEsol and 450 eV in RPBE. The boundary's energy is the excess over the perfect crystal, on the same k-points in the plane, so that much of their error cancels.", "method_of_the_resistance": "Landauer transmission at zero bias between two semi-infinite perfect crystals, from plane-wave PAW DFT in our DFT code, in r²SCAN, PBEsol and LAK (the meta-GGA of Lebeda, Aschebrock and Kümmel), all on one structure. The junction's potential comes from a slab of 340 atoms, with about 15 Å or more of each crystal, k-points that span 38 Å or more, a Gaussian smearing of 0.1 eV and no search for lower electronic states. Each crystal's potential comes from a bulk run of its own. The plane waves fade out smoothly around 330 eV in r²SCAN, 300 eV in PBEsol and 570 eV in LAK. The conductance per area, G, is averaged over the electrons' energies at 300 K, with the atoms at rest, and is summed over 42 inequivalent k-points in r²SCAN, on a fixed mesh of 10×8. With G₁ and G₂ the perfect crystals' ballistic conductances, the specific resistance is 1/G − (1/G₁ + 1/G₂)/2, a formula that takes the arriving electrons' directions to be randomised. 1 fΩ m² is 10⁻¹⁵ Ω m². The junction is one boundary of the periodic cell, cut midway to the next on each side, and not relaxed again. The program's second, refined self-consistent run was left out.", "structure_found_by": "Learned potentials only proposed the structures. 4 independent searches, and one more from their best, made 21,039 trials on the learned NEP89 and PET-MAD-XS, many with annealing, that varied the grains' slide and the boundary's number of atoms, and exchanged unlike atoms, at the crystal's own composition. The learned PET-MAD ranked the best, and another learned potential annealed the lowest again. r²SCAN relaxed 17 candidates, and this is the lowest that ended soundly, as the relaxation's mesh ranked them. No larger repeat was tried, and the search kept the boundary to a layer about 10 Å thick.", "tests": "These tests began from our usual meshes, which have a single layer of k-points along the normal. We tested one randomly drawn high-angle boundary in each of nine conductors, in r²SCAN. Grains about 1.7 times as thick changed the energy by at most 3%. Outside MoSi2, they changed the resistance by 4% in Cu and by under 2% in the rest. In six, 18 Å of each crystal in place of 11, and a finer sum over k-points, each changed the resistance by under 1%. MoSi2's changed by 7% with a longer slab and by 2% with a finer sum. Searches twice as long, from other seeds, changed the energy by at most 1.9% for eight boundaries in elemental metals and eight in compounds, but two of their resistances by 5 and 9%. For one boundary each in CoAl, RhAl, IrAl, NiSi and NiSi2, 22 Å of each crystal in place of 15 changed the resistance by at most 0.4%, though a crystal's potential had strayed by up to 0.5 eV. On 15 ordered grain boundaries in 11 conductors, 25 Å of each crystal in the slab changed the resistance by at most 0.5%. As a second code, SIESTA with TBtrans repeated 21 of our smaller general boundaries and faults in PBEsol, on the same structures and by the same formula. Of those, 9 had guests, and all were drawn at random. Our DFT code's whole resistance differed from SIESTA's by a median 0.9%, and by at most 19%.", "lab_check": "We found no usable measurement of the resistance of a boundary or fault in such a compound. On elemental metals' clean boundaries this method missed its lab check, as in earlier studies, since real polycrystals resisted up to several times as much. These energies haven't been compared with measurements.", "geometry": {"chosen": "At random, from the boundaries with unlike planes on the two sides that fit a small periodic cell, are turned by over 15° and lie over 10° from a symmetric one, leaving out those near Σ3 to Σ11. It stands for a general boundary, but isn't a draw from a real film's.", "lower grain": {"plane": "(1 -4 0)", "along_x": "[0 0 -1]"}, "upper grain": {"plane": "(-10 -2 7)", "along_x": "[-1 -2 -2]"}, "disorientation_deg": 48.9, "that_smallest_equivalent_rotation's_axis_from_the_boundary's_normal_deg": 46, "sigma": 51, "largest_strain_of_either_grain_in_the_plane_percent": 0.0, "r²SCAN_lattice_constants_A": [3.37, 3.37, 3.37]}, "doubts": ["Some of these results are doubtful; see the notes after them."], "energy_J_m2": {"r²SCAN": 0.73, "PBEsol": 0.78, "RPBE": 0.62}, "resistance": {"r²SCAN": {"specific_resistance_fOhm_m2": 4.16, "conductance_per_fOhm_m2": 0.1476, "perfect_crystal's_ballistic_conductance_per_fOhm_m2": {"lower grain": 0.38, "upper grain": 0.384}, "percent_of_channels_reflected": {"lower grain": 61.1, "upper grain": 61.6}, "percent_that_must_reflect_for_want_of_a_channel_at_the_same_wavevector_of_this_cell": {"lower grain": 6.0, "upper grain": 7.0}, "change_in_the_resistance_on_every_other_k_point_percent": 3.3}, "PBEsol": {"specific_resistance_fOhm_m2": 4.07, "conductance_per_fOhm_m2": 0.1492, "perfect_crystal's_ballistic_conductance_per_fOhm_m2": {"lower grain": 0.378, "upper grain": 0.383}, "percent_of_channels_reflected": {"lower grain": 60.5, "upper grain": 61.0}, "percent_that_must_reflect_for_want_of_a_channel_at_the_same_wavevector_of_this_cell": {"lower grain": 7.0, "upper grain": 9.0}, "change_in_the_resistance_on_every_other_k_point_percent": 3.7}, "LAK": {"specific_resistance_fOhm_m2": 4.31, "conductance_per_fOhm_m2": 0.143, "perfect_crystal's_ballistic_conductance_per_fOhm_m2": {"lower grain": 0.371, "upper grain": 0.376}, "percent_of_channels_reflected": {"lower grain": 61.5, "upper grain": 62.0}, "percent_that_must_reflect_for_want_of_a_channel_at_the_same_wavevector_of_this_cell": {"lower grain": 6.0, "upper grain": 7.0}, "change_in_the_resistance_on_every_other_k_point_percent": 2.4}}, "its_range_across_methods_as_percent_of_their_mean": 5.7, "resistivity_that_one_such_boundary_across_a_line_every_10_nm_would_add_uOhm_cm": {"r²SCAN": 41.6, "PBEsol": 40.7, "LAK": 43.1}, "resistance_over_that_of_a_wall_that_scatters_every_electron_at_random": {"r²SCAN": 1.6, "PBEsol": 1.5, "LAK": 1.6}, "copper_by_the_same_methods": {"of": "the same boundary", "specific_resistance_fOhm_m2": {"r²SCAN": 0.196, "PBEsol": 0.195, "LAK": 0.204}, "this_one's_over_that": {"r²SCAN": 21, "PBEsol": 21, "LAK": 21}}, "another_form_of_this_boundary": {"about": "In r²SCAN, the highest form on which one of the searches ended, as the relaxation's mesh ranked them.", "energy_J_m2": 0.74, "specific_resistance_fOhm_m2": 4.23}, "the_boundary": {"about": "In r²SCAN, against the perfect crystal with as many atoms. An atom is disturbed if its dozen or so nearest neighbours lie, as a root mean square, over 0.29 Å from their places on either side, where one of the wrong element counts as missing.", "repeat's_area_A2": 140.5, "excess_volume_A3_per_A2": 0.41, "disturbed_atoms_per_nm2": 53.4, "thickness_of_their_layer_A": 14.6, "change_in_pairs_within_3.14_A_per_nm2": {"Al–Al": 30.2, "Al–Sc": -34.2, "Sc–Sc": 12.1}, "shortest_distances_A": {"Al–Al": {"here": 2.57, "in_the_bulk": 3.37}, "Al–Sc": {"here": 2.73, "in_the_bulk": 2.92}, "Sc–Sc": {"here": 2.97, "in_the_bulk": 3.37}}, "roomiest_hole's_distance_to_its_atoms_A": {"here": 2.47, "in_the_bulk": 1.88}}, "structure": {"repeat_in_the_plane_A": [[10.111, 0.0, 0.0], [0.0, 13.8963, 0.0]], "lower_crystal": {"fills_the_heights_below_A": -0.204, "vectors_A": [[-3.3703, 0.0, 0.0], [0.0, -13.8963, 0.0], [0.0, 3.2697, 0.8174]], "atoms_A": [["Sc", 5.056, 6.948, 0.0], ["Al", 6.741, 4.905, 1.226]]}, "atoms_between_A": [["Sc", 8.454, 6.961, -0.066], ["Sc", 5.056, 6.948, 0.0], ["Sc", 1.657, 6.936, 0.066], ["Al", 6.845, 1.688, 0.554], ["Al", 3.312, 1.674, 0.668], ["Al", 10.052, 1.748, 0.671], ["Sc", 8.436, 10.245, 0.742], ["Sc", 5.081, 10.271, 0.795], ["Sc", 1.647, 10.222, 0.899], ["Al", 6.797, 4.87, 1.118], ["Al", 10.064, 4.87, 1.235], ["Al", 3.354, 4.91, 1.291], ["Sc", 8.488, 13.333, 1.424], ["Sc", 5.083, 13.402, 1.513], ["Sc", 1.602, 13.361, 1.564], ["Al", 6.782, 8.325, 2.083], ["Al", 3.424, 8.201, 2.139], ["Al", 10.007, 8.281, 2.164], ["Sc", 5.123, 2.954, 2.524], ["Sc", 8.378, 2.996, 2.681], ["Sc", 1.631, 2.992, 2.686], ["Al", 6.832, 11.39, 2.876], ["Al", 3.399, 11.419, 2.88], ["Al", 9.976, 11.376, 2.97], ["Sc", 8.358, 6.174, 3.183], ["Sc", 5.201, 6.123, 3.209], ["Sc", 1.601, 6.165, 3.38], ["Al", 6.893, 0.662, 3.405], ["Al", 3.317, 0.751, 3.444], ["Al", 9.995, 0.701, 3.535], ["Sc", 1.694, 9.427, 4.226], ["Sc", 5.078, 9.434, 4.309], ["Sc", 8.352, 9.414, 4.465], ["Al", 3.543, 4.249, 4.712], ["Al", 9.85, 4.366, 4.837], ["Sc", 5.095, 12.657, 4.891], ["Al", 6.766, 4.307, 4.895], ["Sc", 1.714, 12.698, 4.903], ["Sc", 8.322, 12.643, 5.086], ["Al", 3.53, 7.116, 5.257], ["Sc", 5.153, 1.837, 5.286], ["Al", 6.862, 7.066, 5.5], ["Al", 9.858, 7.101, 5.501], ["Sc", 1.518, 2.069, 5.589], ["Sc", 8.401, 1.942, 5.625], ["Al", 0.111, 10.777, 6.454], ["Al", 3.384, 10.915, 6.534], ["Al", 6.519, 10.85, 6.703], ["Sc", 1.735, 5.22, 6.815], ["Al", 0.028, -0.009, 6.976], ["Al", 3.502, 0.074, 6.987], ["Sc", 1.828, 8.469, 7.039], ["Sc", 5.051, 5.425, 7.16], ["Al", 3.59, 3.008, 7.23], ["Al", 6.529, 0.122, 7.235], ["Sc", 5.041, 8.56, 7.296], ["Al", 6.429, 2.959, 7.464], ["Sc", 8.394, 5.153, 7.524], ["Sc", 8.28, 8.522, 7.711], ["Sc", 8.487, 12.054, 8.496], ["Sc", 8.715, 1.896, 8.637], ["Sc", 1.639, 1.608, 8.707], ["Sc", 1.733, 12.349, 8.778], ["Al", 0.454, 6.912, 8.885], ["Al", 0.372, 9.842, 8.951], ["Sc", 4.921, 12.238, 9.054], ["Al", 3.159, 9.883, 9.125], ["Al", 0.548, 4.229, 9.236], ["Al", 6.389, 6.755, 9.405], ["Sc", 4.587, 1.424, 9.463], ["Sc", 3.428, 7.048, 9.495], ["Al", 3.313, 4.15, 9.519], ["Sc", 5.836, 9.489, 10.074], ["Al", 7.018, 0.226, 10.086], ["Sc", 6.541, 3.883, 10.146], ["Al", 8.567, 9.091, 10.636], ["Sc", 8.797, 6.017, 10.843], ["Sc", 9.772, 0.129, 10.952], ["Al", 7.512, 11.661, 11.06], ["Al", 9.263, 3.122, 11.102], ["Al", 0.143, 11.265, 11.136], ["Al", 2.638, 13.865, 11.21], ["Sc", 1.161, 8.502, 11.319], ["Al", 1.592, 5.652, 11.347], ["Sc", 1.897, 2.711, 11.552], ["Sc", 3.142, 11.047, 11.77], ["Sc", 4.442, 5.367, 11.977], ["Al", 3.962, 8.283, 12.138], ["Al", 4.713, 2.459, 12.216], ["Sc", 5.344, 13.315, 12.269], ["Sc", 6.708, 7.616, 12.546], ["Sc", 7.43, 1.855, 12.68], ["Al", 5.831, 10.433, 12.787], ["Al", 7.159, 4.732, 12.894], ["Al", 8.188, 13.061, 13.243], ["Sc", 8.742, 10.198, 13.317], ["Al", 9.502, 7.371, 13.38], ["Sc", 10.013, 4.509, 13.522], ["Al", 0.112, 1.585, 13.552], ["Sc", 0.972, 12.654, 13.67], ["Al", 1.498, 9.769, 13.944], ["Sc", 2.178, 6.883, 13.989], ["Al", 2.717, 4.016, 14.003], ["Sc", 3.068, 1.093, 14.16], ["Al", 3.723, 12.14, 14.43], ["Al", 4.995, 6.514, 14.635], ["Sc", 4.236, 9.347, 14.854], ["Al", 5.933, 0.703, 14.858], ["Sc", 5.403, 3.605, 14.887], ["Al", 7.031, 8.86, 15.231], ["Al", 8.214, 3.134, 15.247], ["Sc", 6.529, 11.765, 15.29], ["Sc", 7.753, 6.071, 15.398], ["Sc", 8.773, 0.36, 15.755], ["Al", 9.419, 11.473, 15.862], ["Sc", 9.854, 8.568, 16.021], ["Al", 0.506, 5.768, 16.038], ["Sc", 0.944, 2.803, 16.111], ["Al", 1.494, 13.815, 16.355]], "upper_crystal": {"fills_the_heights_above_A": 16.423, "vectors_A": [[10.111, 0.0, 0.0], [0.0, 13.8963, 0.0], [1.1234, -5.722, 0.2725]], "atoms_A": [["Sc", -1.315, 0.328, 15.674], ["Al", 1.494, -0.081, 16.355]]}}, "notes_on_the_results": {"doubts": ["One or more candidates' relaxations gave no sound result.", "Atoms in the middle between the two boundaries lie up to 0.3 Å from the crystal's sites, so the junction is strained where it meets the perfect crystals, and a longer cell may give other values.", "The disturbed atoms spread over 15 Å, which leaves on average only 2 Å of undisturbed crystal between one boundary and the next, so thicker grains may give other values."]}, "run_times": ["r²SCAN relaxation of the bulk, in our DFT code (2 atoms): 14 s on one H100.", "search for the boundary's low forms, on the learned potentials NEP89, PET-MAD-XS and PET-MAD, 5 runs: 5,443 to 5,466 s each on 32 vCPUs (AMD EPYC).", "anneals by molecular dynamics, and relaxations with a learned potential, and not DFT, 3 runs (226 to 234 atoms): 449 to 564 s each on one shared H100.", "r²SCAN relaxation of a form of the boundary, in our DFT code, 16 runs (220 to 234 atoms): 181 to 621 s each on 16 vCPUs (AMD EPYC, AMD EPYC 9755, AMD EPYC 9R45, Intel Xeon, Intel Xeon 6975P-C).", "r²SCAN single points of the grains' perfect crystals, in our DFT code, 2 runs (2 atoms): 7 to 49 s each on 16 vCPUs (AMD EPYC, AMD EPYC 9755).", "r²SCAN relaxation of a form of the boundary, in our DFT code (220 atoms): 16 s on one H100.", "r²SCAN single point of the bicrystal, in our DFT code, 2 runs (228 to 234 atoms): 2,022 to 2,833 s each on 32 vCPUs (AMD EPYC 9755, Intel Xeon).", "PBEsol relaxation of the bulk, in our DFT code (2 atoms): 8 s on 16 vCPUs (AMD EPYC 9755).", "PBEsol single point of the bicrystal, in our DFT code (234 atoms): 297 s on 32 vCPUs (AMD EPYC).", "PBEsol single points of the grains' perfect crystals, in our DFT code (2 atoms): 45 s on 16 vCPUs (AMD EPYC 9755).", "RPBE relaxation of the bulk, in our DFT code (2 atoms): 6 s on 16 vCPUs (AMD EPYC).", "RPBE single point of the bicrystal, in our DFT code (234 atoms): 435 s on 32 vCPUs (AMD EPYC).", "RPBE single points of the grains' perfect crystals, in our DFT code (2 atoms): 44 s on 16 vCPUs (AMD EPYC 9755).", "r²SCAN transmission in our DFT code, 2 runs (337 to 340 atoms): 140 to 148 s each on one H100.", "PBEsol transmission in our DFT code (340 atoms): 129 s on one H100.", "LAK transmission in our DFT code (340 atoms): 583 s on one H100."]}